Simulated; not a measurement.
{"material": "amorphous SiO₂/largely crystalline HfO₂ with an oxide layer of 75% Nb and 25% Mg", "family": "dipole layers between amorphous silica and largely crystalline hafnia", "design": {"dopant": "Mg", "codopant": "Nb", "share": 75}, "added_cations_1e14_per_cm2": {"Mg": 1.81, "Nb": 5.44}, "method": "Learned potentials made this structure. NEP89 quenched the two films, and PET-MAD relaxed them, and then, with every mass set to 25 u, melted the middle of the stack at 5000 K, held it at 3200 K for 4.5 ps, cooled it to 1400 K in 9 ps and then to 100 K, and relaxed it. r²SCAN at 500 eV (PAW, Γ point, dipole correction) then relaxed it for up to 12 steps, towards 0.12 eV/Å. Atoms tagged 0 stayed where the potentials put them, and those tagged 2 moved as one body. The undoped stacks' and crystalline oxides' values were calculated beforehand in the DFT code, with the same PAW files. A threshold shift is the vacuum step of a blank, which is the same stack with a layer of HfO₂, less this stack's.", "check_against_measurements": "This method missed its check: for six elements, differences between mean shifts were 0.32 V off, where 0.25 was allowed and predicting no change gives 0.44. That supports a large change's direction, and not its size. The other quantities are unchecked. No measured shift was compared for Nb.", "limits": "There is no silicon channel, gate metal or fixed charge, and the layer was put at the interface by hand. The potentials have no explicit long-range electrostatics. PET-MAD's energies favour large dipoles more than r²SCAN's do, so it probably exaggerates differences between layers. The slab's free faces can set its gap. The melt's height is fixed by an assumed volume for each oxide, which the added thickness mostly repeats.", "note": "This is one small glass. Its step scatters from glass to glass by 0.6 to 1.2 V, depending on the layer, so only the mean of many is a prediction. A state's shares are as the DFT code divides it among the atoms, and another division would give other shares.", "zero_of_the_shifts": "The blank only adds HfO₂ to HfO₂, which should shift nothing, yet its vacuum step lies 0.26 ± 0.05 V from that of the stack with no layer, for an unknown cause. So the zero of these shifts is unsure by about that much, and those from the blank were mostly more negative than the measured ones. This layer's mean shift is negative from the blank and positive from the stack with no layer, so the calculation doesn't show which way it moves a threshold.", "threshold_shift_of_all_cells_V": {"mean": -0.23, "standard_error": 0.07, "cells": 128, "mean_from_the_stack_with_no_layer": 0.035}, "r2SCAN": {"vacuum_step_hafnia_less_silica_eV": -0.199, "slab_gap_eV": 2.334, "highest_filled_state_shares": {"O": 0.95, "Si": 0.0, "Hf": 0.05, "Nb": 0.0, "Mg": 0.0}, "lowest_empty_state_shares": {"O": 0.33, "Si": 0.03, "Hf": 0.0, "Nb": 0.64, "Mg": 0.0}, "threshold_shift_V": -1.63, "largest_force_left_eV_per_angstrom": 0.116, "dopants": {"Mg": {"effective_coordination_number": 4.71, "oxygen_bond_angstrom": 2.033, "share_of_its_oxygens_on_Si": 0.11, "share_of_its_oxygens_on_Hf": 0.67}, "Nb": {"effective_coordination_number": 4.49, "oxygen_bond_angstrom": 1.896, "share_of_its_oxygens_on_Si": 0.44, "share_of_its_oxygens_on_Hf": 0.48}}, "Si_O_Si_bridges": 40, "oxygens_on_one_Si": 16, "O_O_bonds": 0}, "structure_from_the_learned_potentials": {"cell_angstrom": [10.5, 10.5, 29.0], "elements": "O O Si O O Si O O O O Si Si O Si O O Si Si Si O Si O O O Si Si O O O O Si Si O O O O Si O O O O O Si O Si Si O Si O O O O Si O O O O O O O O Si O Si Si Si O O Si O O O O O Hf O O O O O O Hf Hf Hf Hf O Hf Hf O O O O O O O Hf O Hf O O O O O O Hf O Hf Hf O O Hf O Hf O O O O O Hf Hf Hf O O Hf O O O Hf O O O Hf Hf O O Hf O O O O Hf Hf O O Nb O O O Mg O Nb O O O O O Nb Nb O Nb O O O Mg O O O Nb O", "tags": "1001110011011110011100101001010001101000000101000011000101100111111101012112212121111221111122222121122112221122212211111111222211122122121122221111111111111111111111111", "positions_angstrom": [[1.974, 5.541, 15.823], [4.109, 6.675, 7.289], [1.584, 4.051, 7.812], [7.506, 9.617, 9.877], [0.496, 5.257, 11.458], [4.378, 2.51, 11.223], [2.352, 7.379, 5.536], [8.678, 5.124, 7.429], [4.471, 1.231, 10.228], [8.904, 3.482, 9.557], [1.629, 8.667, 6.256], [0.128, 4.69, 12.947], [2.975, 5.6, 11.915], [2.061, 8.457, 9.443], [1.651, 8.151, 14.016], [1.655, 8.47, 7.882], [7.398, 9.168, 8.345], [4.206, 6.625, 12.318], [8.408, 0.064, 10.797], [3.93, 3.32, 14.523], [3.836, 0.393, 6.114], [2.869, 3.189, 7.344], [5.477, 2.49, 12.446], [0.127, 3.354, 7.648], [5.394, 2.83, 14.06], [7.943, 5.652, 6.065], [7.91, 9.407, 5.245], [0.974, 9.227, 10.387], [6.96, 10.434, 7.425], [3.434, 9.336, 9.558], [5.672, 6.67, 7.709], [6.789, 10.482, 5.804], [5.194, 10.15, 5.564], [2.1, 6.948, 9.948], [3.468, 9.684, 15.094], [5.534, 3.272, 6.47], [1.888, 5.509, 10.663], [0.074, 8.82, 5.768], [6.182, 8.06, 8.404], [6.534, 6.389, 6.377], [7.602, 4.289, 5.193], [2.514, 9.981, 5.862], [3.943, 3.288, 6.115], [7.714, 1.499, 11.201], [9.007, 8.393, 5.971], [2.92, 9.103, 13.668], [3.984, 0.674, 7.719], [2.973, 6.073, 6.283], [8.116, 2.613, 7.096], [3.692, 1.853, 5.36], [2.945, 2.57, 11.895], [1.856, 4.427, 9.424], [9.042, 3.619, 7.944], [3.614, 4.779, 5.46], [7.008, 1.477, 5.16], [4.649, 3.844, 10.334], [8.846, 6.849, 5.418], [1.902, 0.97, 9.46], [1.296, 1.051, 14.738], [8.65, 8.45, 7.569], [5.913, 5.393, 8.677], [3.465, 0.436, 9.234], [0.447, 1.094, 11.767], [0.69, 0.32, 10.34], [5.578, 5.153, 10.232], [5.898, 5.535, 14.849], [7.239, 6.195, 15.433], [5.095, 6.516, 10.935], [7.038, 2.917, 5.93], [9.657, 0.444, 9.805], [1.665, 5.462, 7.034], [9.399, 8.201, 14.935], [0.446, 5.96, 23.834], [7.912, 2.753, 16.404], [2.676, 4.069, 19.745], [8.086, 7.701, 21.825], [5.366, 0.705, 22.02], [1.135, 0.79, 18.099], [8.131, 2.449, 23.78], [4.003, 9.519, 20.188], [0.441, 2.46, 23.839], [5.102, 9.374, 18.477], [2.47, 7.63, 19.744], [2.268, 0.256, 16.334], [5.209, 6.002, 18.4], [0.439, 9.462, 23.84], [6.839, 4.2, 23.407], [7.798, 7.841, 19.663], [9.228, 9.451, 20.184], [1.485, 9.456, 19.814], [6.62, 9.508, 19.879], [6.641, 6.098, 19.962], [8.087, 4.198, 21.822], [8.131, 9.446, 23.785], [5.366, 4.205, 22.017], [1.588, 7.711, 23.411], [0.116, 0.708, 22.023], [2.662, 0.734, 19.697], [2.836, 7.716, 21.824], [1.395, 2.4, 20.008], [2.529, 2.479, 16.548], [8.086, 0.697, 21.827], [5.366, 7.708, 22.019], [9.238, 2.338, 20.224], [0.66, 7.092, 15.376], [0.114, 7.71, 22.024], [4.251, 2.456, 22.306], [6.837, 7.701, 23.41], [6.422, 4.048, 14.35], [6.332, 7.742, 17.919], [1.586, 0.71, 23.414], [8.136, 5.945, 23.78], [9.502, 2.455, 22.308], [6.739, 2.439, 19.709], [5.69, 2.454, 23.834], [2.882, 9.462, 23.784], [3.882, 2.411, 20.162], [1.107, 4.138, 18.214], [7.598, 4.209, 19.673], [10.475, 9.462, 18.373], [10.43, 2.407, 18.637], [6.506, 0.356, 17.682], [0.954, 9.209, 16.534], [7.759, 0.762, 19.69], [2.837, 4.208, 21.821], [2.887, 5.96, 23.775], [2.884, 2.463, 23.783], [9.504, 5.954, 22.308], [1.472, 5.808, 20.011], [9.242, 6.084, 20.003], [3.998, 5.886, 20.147], [9.5, 9.457, 22.311], [6.835, 0.7, 23.411], [9.112, 0.772, 18.119], [5.693, 5.954, 23.831], [4.254, 5.957, 22.302], [8.814, 8.317, 17.957], [0.116, 4.205, 22.023], [1.004, 3.443, 13.44], [3.748, 4.472, 18.035], [1.591, 4.208, 23.409], [4.249, 9.458, 22.31], [5.689, 9.453, 23.838], [2.837, 0.714, 21.828], [3.156, 4.158, 16.196], [6.93, 4.707, 11.045], [3.83, 7.714, 18.26], [10.402, 5.846, 13.997], [7.733, 7.81, 16.4], [7.03, 9.387, 15.118], [8.551, 9.594, 14.146], [6.674, 4.714, 17.925], [9.161, 4.094, 18.342], [9.17, 3.888, 12.599], [8.631, 9.793, 12.208], [3.662, 0.205, 17.905], [1.714, 1.653, 13.062], [7.33, 1.119, 16.153], [5.95, 1.539, 14.898], [8.128, 3.329, 11.224], [0.842, 7.481, 18.395], [8.936, 0.667, 15.008], [5.135, 6.119, 13.536], [8.163, 4.739, 16.595], [3.837, 8.148, 12.677], [9.845, 6.06, 16.793], [4.82, 5.441, 16.062], [0.026, 5.719, 18.581], [2.678, 10.465, 12.772]]}, "structure_after_r2SCAN": {"cell_angstrom": [10.5, 10.5, 29.0], "elements": "O O Si O O Si O O O O Si Si O Si O O Si Si Si O Si O O O Si Si O O O O Si Si O O O O Si O O O O O Si O Si Si O Si O O O O Si O O O O O O O O Si O Si Si Si O O Si O O O O O Hf O O O O O O Hf Hf Hf Hf O Hf Hf O O O O O O O Hf O Hf O O O O O O Hf O Hf Hf O O Hf O Hf O O O O O Hf Hf Hf O O Hf O O O Hf O O O Hf Hf O O Hf O O O O Hf Hf O O Nb O O O Mg O Nb O O O O O Nb Nb O Nb O O O Mg O O O Nb O", "tags": "1001110011011110011100101001010001101000000101000011000101100111111101012112212121111221111122222121122112221122212211111111222211122122121122221111111111111111111111111", "positions_angstrom": [[1.975, 5.369, 15.684], [4.109, 6.675, 7.289], [1.584, 4.051, 7.812], [7.516, 9.592, 9.87], [0.464, 5.195, 11.393], [4.464, 2.42, 11.17], [2.352, 7.379, 5.536], [8.678, 5.124, 7.429], [4.554, 1.132, 10.193], [8.854, 3.464, 9.554], [1.629, 8.667, 6.256], [0.142, 4.604, 12.885], [2.942, 5.513, 11.882], [2.074, 8.419, 9.44], [1.627, 8.003, 13.889], [1.655, 8.47, 7.882], [7.398, 9.168, 8.345], [4.18, 6.531, 12.252], [8.488, 0.012, 10.744], [3.997, 3.011, 14.448], [3.836, 0.393, 6.114], [2.869, 3.189, 7.344], [5.614, 2.404, 12.348], [0.127, 3.354, 7.648], [5.493, 2.613, 13.996], [7.943, 5.652, 6.065], [7.91, 9.407, 5.245], [1.002, 9.199, 10.383], [6.96, 10.434, 7.425], [3.466, 9.268, 9.532], [5.672, 6.67, 7.709], [6.789, 10.482, 5.804], [5.194, 10.15, 5.564], [2.084, 6.903, 9.922], [3.427, 9.57, 14.966], [5.534, 3.272, 6.47], [1.865, 5.466, 10.636], [0.074, 8.82, 5.768], [6.182, 8.06, 8.404], [6.534, 6.389, 6.377], [7.602, 4.289, 5.193], [2.514, 9.981, 5.862], [3.943, 3.288, 6.115], [7.785, 1.427, 11.158], [9.007, 8.393, 5.971], [2.87, 8.986, 13.549], [3.984, 0.674, 7.719], [2.973, 6.073, 6.283], [8.116, 2.613, 7.096], [3.692, 1.853, 5.36], [3.042, 2.467, 11.851], [1.875, 4.385, 9.408], [9.042, 3.619, 7.944], [3.614, 4.779, 5.46], [7.008, 1.477, 5.16], [4.72, 3.751, 10.273], [8.846, 6.849, 5.418], [1.951, 0.916, 9.421], [1.222, 0.894, 14.58], [8.65, 8.45, 7.569], [5.913, 5.393, 8.677], [3.504, 0.368, 9.227], [0.459, 1.121, 11.657], [0.718, 0.289, 10.279], [5.59, 5.105, 10.217], [5.87, 5.368, 14.727], [7.201, 6.051, 15.278], [5.025, 6.462, 10.851], [7.038, 2.917, 5.93], [9.699, 0.374, 9.697], [1.665, 5.462, 7.034], [9.372, 7.98, 14.846], [0.333, 5.722, 23.608], [7.98, 2.579, 16.241], [2.577, 3.838, 19.53], [7.973, 7.463, 21.599], [5.252, 0.468, 21.794], [1.013, 0.552, 17.922], [8.017, 2.211, 23.554], [3.897, 9.272, 19.958], [0.327, 2.222, 23.613], [5.023, 9.172, 18.266], [2.413, 7.394, 19.506], [2.19, 0.101, 16.179], [5.135, 5.793, 18.167], [0.326, 9.224, 23.614], [6.725, 3.962, 23.181], [7.69, 7.606, 19.46], [9.128, 9.249, 19.946], [1.383, 9.193, 19.602], [6.514, 9.276, 19.685], [6.526, 5.87, 19.751], [7.973, 3.96, 21.596], [8.017, 9.208, 23.559], [5.252, 3.967, 21.791], [1.475, 7.473, 23.185], [0.002, 0.47, 21.797], [2.55, 0.507, 19.503], [2.723, 7.479, 21.598], [1.283, 2.182, 19.794], [2.397, 2.291, 16.373], [7.973, 0.459, 21.601], [5.252, 7.47, 21.793], [9.145, 2.051, 19.984], [0.68, 6.979, 15.34], [0.0, 7.472, 21.798], [4.137, 2.218, 22.08], [6.723, 7.463, 23.184], [6.448, 3.888, 14.285], [6.264, 7.54, 17.722], [1.473, 0.472, 23.188], [8.022, 5.707, 23.554], [9.388, 2.217, 22.082], [6.637, 2.217, 19.501], [5.576, 2.216, 23.608], [2.768, 9.224, 23.558], [3.766, 2.177, 19.934], [1.025, 3.915, 18.011], [7.485, 3.985, 19.461], [10.397, 9.208, 18.188], [10.335, 2.193, 18.416], [6.423, 0.152, 17.507], [0.891, 9.029, 16.333], [7.644, 0.532, 19.473], [2.724, 3.97, 21.595], [2.773, 5.722, 23.549], [2.771, 2.225, 23.557], [9.39, 5.716, 22.082], [1.365, 5.6, 19.799], [9.145, 5.884, 19.801], [3.887, 5.67, 19.904], [9.386, 9.219, 22.085], [6.722, 0.462, 23.185], [8.964, 0.55, 17.815], [5.58, 5.716, 23.605], [4.14, 5.719, 22.076], [8.766, 8.036, 17.773], [0.002, 3.967, 21.797], [1.054, 3.368, 13.35], [3.701, 4.214, 17.837], [1.478, 3.97, 23.183], [4.136, 9.22, 22.084], [5.575, 9.215, 23.612], [2.723, 0.476, 21.602], [3.104, 3.945, 16.025], [6.941, 4.728, 11.056], [3.76, 7.503, 18.007], [10.415, 5.746, 13.932], [7.655, 7.652, 16.217], [7.037, 9.212, 14.948], [8.589, 9.384, 14.023], [6.614, 4.502, 17.699], [9.088, 3.89, 18.19], [9.185, 3.783, 12.552], [8.781, 9.705, 12.109], [3.571, 0.016, 17.732], [1.747, 1.567, 12.973], [7.473, 0.906, 16.086], [6.118, 1.327, 14.75], [8.071, 3.276, 11.229], [0.839, 7.235, 18.073], [9.031, 0.411, 14.943], [5.134, 5.945, 13.403], [8.136, 4.565, 16.389], [3.854, 8.053, 12.617], [9.804, 5.803, 16.603], [4.758, 5.28, 15.904], [-0.064, 5.493, 18.394], [2.633, 10.339, 12.633]]}, "run_times": ["melt and quench of 2 cells with the learned potential PET-MAD, 64 runs (169 atoms): 3,470 to 7,090 s each on 4 vCPUs (AMD EPYC, Intel Xeon).", "r²SCAN relaxation, 128 runs (169 atoms): 114 to 1,054 s each on 16 vCPUs (AMD EPYC, Intel Xeon).", "HSE06 single point, 4 runs (169 atoms): 475 to 845 s each on 16 vCPUs (AMD EPYC, Intel Xeon)."]}